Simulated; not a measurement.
{"series": "Core levels of the products of the adsorption of the methylchlorosilanes on bare Ir(111)", "what_changes": "the number of Cl", "about": "These values are gathered from the members' own records, and the series may have further members that aren't given here. A pair of members is compared in the methods that have both. The methods disagree on it if two put it in opposite orders, each by more than any stated margin, and it's otherwise too close to tell if one is within that margin. Signs are counted likewise. A percentage is null where the mean size is within the margin. Agreement between methods doesn't show that they're right.", "quantities": [{"quantity": "Si 2p3/2 binding energy from the Fermi level, in eV", "methods_and_checks": ["Plane-wave PAW DFT in VASP 6.6.1, as the difference of total energies with and without a core hole, corrected on a surface for the hole's periodic images. Each functional takes the same structure, which r²SCAN+rVV10 in our DFT code relaxed, mostly from a learned potential's proposal. Each element's binding energies are tied to one measured line, so the functionals' agreement on their size shows little, and it's their changes between members that test them. The runs have a frozen core, and on our test molecules r²SCAN's 2p shifts of Al, Si, P and S were on average 6 to 7% larger than all-electron PySCF's, by up to 0.6 eV, and some metals' were off by as large a share or more. A small shift whose initial- and final-state parts nearly cancel can be off by a larger one. A member with unlike atoms of an element gives the sort that its note names. Unless the quantity names an element, that atom can be of another element from one member to the next, as the one that binds comes first. Outside metals each face has its own zero, its vacuum level, so a change of binding energy between faces includes that of their potentials, and spectra wouldn't show it as it stands. Members can differ in their site and coverage, and their own records have the known errors."], "members": [{"member": "SiMe3Cl", "note": "2p3/2 of Si in C3H9Si, bonded to 3 C, and to Ir of the surface; its sort is unchecked against measurements", "r²SCAN": 98.84, "RPBE": 98.92, "PBEsol": 98.92}, {"member": "SiMe2Cl2", "note": "2p3/2 of Si in C2H6ClSi, bonded to 2 C and Cl, and to Ir of the surface; its sort is unchecked against measurements", "r²SCAN": 99.98, "RPBE": 100.02, "PBEsol": 100.03}, {"member": "SiMeCl3", "note": "2p3/2 of Si in CH3Cl2Si, bonded to C and 2 Cl, and to Ir of the surface; its sort is unchecked against measurements", "r²SCAN": 100.7, "RPBE": 100.69, "PBEsol": 100.69}, {"member": "SiCl4", "note": "2p3/2 of Si in Cl3Si, bonded to 3 Cl, and to Ir of the surface; its sort is unchecked against measurements", "r²SCAN": 101.37, "RPBE": 101.31, "PBEsol": 101.31}], "agreement": {"margin": 0.1, "all methods": {"on_each_member's_sign": {"agree": 4, "disagree": 0}, "on_each_pair's_order": {"agree": 6, "disagree": 0}}, "RPBE against r²SCAN": {"on_each_member's_sign": {"agree": 4, "disagree": 0}, "on_each_pair's_order": {"agree": 6, "disagree": 0}, "mean_difference": 0.0125, "mean_absolute_difference_as_percent_of_the_mean_size": 0.0, "mean_absolute_difference_in_changes_between_members_as_percent_of_their_mean_size": 5.7}, "PBEsol against r²SCAN": {"on_each_member's_sign": {"agree": 4, "disagree": 0}, "on_each_pair's_order": {"agree": 6, "disagree": 0}, "mean_difference": 0.015, "mean_absolute_difference_as_percent_of_the_mean_size": 0.0, "mean_absolute_difference_in_changes_between_members_as_percent_of_their_mean_size": 5.8}}}, {"quantity": "shift of the named atom's line from the free molecule's, in eV", "methods_and_checks": ["Plane-wave PAW DFT in VASP 6.6.1, as the difference of total energies with and without a core hole, corrected on a surface for the hole's periodic images. Each functional takes the same structure, which r²SCAN+rVV10 in our DFT code relaxed, mostly from a learned potential's proposal. Each element's binding energies are tied to one measured line, so the functionals' agreement on their size shows little, and it's their changes between members that test them. The runs have a frozen core, and on our test molecules r²SCAN's 2p shifts of Al, Si, P and S were on average 6 to 7% larger than all-electron PySCF's, by up to 0.6 eV, and some metals' were off by as large a share or more. A small shift whose initial- and final-state parts nearly cancel can be off by a larger one. A member with unlike atoms of an element gives the sort that its note names. Unless the quantity names an element, that atom can be of another element from one member to the next, as the one that binds comes first. Outside metals each face has its own zero, its vacuum level, so a change of binding energy between faces includes that of their potentials, and spectra wouldn't show it as it stands. Members can differ in their site and coverage, and their own records have the known errors."], "members": [{"member": "SiMe3Cl", "note": "2p3/2 of Si in C3H9Si, bonded to 3 C, and to Ir of the surface; counted from free SiMe3Cl's Si bonded to 3 C and Cl; its sort is unchecked against measurements", "r²SCAN": -2.52, "RPBE": -2.54, "PBEsol": -2.33}, {"member": "SiMe2Cl2", "note": "2p3/2 of Si in C2H6ClSi, bonded to 2 C and Cl, and to Ir of the surface; counted from free SiMe2Cl2's Si bonded to 2 C and 2 Cl; its sort is unchecked against measurements", "r²SCAN": -2.52, "RPBE": -2.53, "PBEsol": -2.31}, {"member": "SiMeCl3", "note": "2p3/2 of Si in CH3Cl2Si, bonded to C and 2 Cl, and to Ir of the surface; counted from free SiMeCl3's Si bonded to C and 3 Cl; its sort is unchecked against measurements", "r²SCAN": -2.89, "RPBE": -2.89, "PBEsol": -2.67}, {"member": "SiCl4", "note": "2p3/2 of Si in Cl3Si, bonded to 3 Cl, and to Ir of the surface; counted from free SiCl4's Si bonded to 4 Cl; its sort is unchecked against measurements", "r²SCAN": -3.27, "RPBE": -3.25, "PBEsol": -3.03}], "agreement": {"margin": 0.1, "all methods": {"on_each_member's_sign": {"agree": 4, "disagree": 0}, "on_each_pair's_order": {"agree": 5, "disagree": 0, "too_close_to_tell": 1}}, "RPBE against r²SCAN": {"on_each_member's_sign": {"agree": 4, "disagree": 0}, "on_each_pair's_order": {"agree": 5, "disagree": 0, "too_close_to_tell": 1}, "mean_difference": -0.0025, "mean_absolute_difference_as_percent_of_the_mean_size": 0.4, "mean_absolute_difference_in_changes_between_members_as_percent_of_their_mean_size": 5.0}, "PBEsol against r²SCAN": {"on_each_member's_sign": {"agree": 4, "disagree": 0}, "on_each_pair's_order": {"agree": 5, "disagree": 0, "too_close_to_tell": 1}, "mean_difference": 0.215, "mean_absolute_difference_as_percent_of_the_mean_size": 7.7, "mean_absolute_difference_in_changes_between_members_as_percent_of_their_mean_size": 6.1}}}, {"quantity": "Cl 2p3/2 binding energy from the Fermi level, in eV", "methods_and_checks": ["Plane-wave PAW DFT in VASP 6.6.1, as the difference of total energies with and without a core hole, corrected on a surface for the hole's periodic images. Each functional takes the same structure, which r²SCAN+rVV10 in our DFT code relaxed, mostly from a learned potential's proposal. Each element's binding energies are tied to one measured line, so the functionals' agreement on their size shows little, and it's their changes between members that test them. The runs have a frozen core, and on our test molecules r²SCAN's 2p shifts of Al, Si, P and S were on average 6 to 7% larger than all-electron PySCF's, by up to 0.6 eV, and some metals' were off by as large a share or more. A small shift whose initial- and final-state parts nearly cancel can be off by a larger one. A member with unlike atoms of an element gives the sort that its note names. Unless the quantity names an element, that atom can be of another element from one member to the next, as the one that binds comes first. Outside metals each face has its own zero, its vacuum level, so a change of binding energy between faces includes that of their potentials, and spectra wouldn't show it as it stands. Members can differ in their site and coverage, and their own records have the known errors."], "members": [{"member": "SiMe3Cl", "note": "2p3/2 of Cl, bonded to 3 Ir of the surface; its sort is unchecked against measurements", "r²SCAN": 198.78, "RPBE": 198.86, "PBEsol": 198.91}, {"member": "SiMe2Cl2", "note": "2p3/2 of Cl, bonded to 3 Ir of the surface; its sort is unchecked against measurements", "r²SCAN": 198.78, "RPBE": 198.86, "PBEsol": 198.92}, {"member": "SiMeCl3", "note": "2p3/2 of Cl, bonded to 3 Ir of the surface; its sort is unchecked against measurements", "r²SCAN": 198.75, "RPBE": 198.83, "PBEsol": 198.88}, {"member": "SiCl4", "note": "2p3/2 of Cl, bonded to 3 Ir of the surface; its sort is unchecked against measurements", "r²SCAN": 198.75, "RPBE": 198.84, "PBEsol": 198.89}], "agreement": {"margin": 0.1, "all methods": {"on_each_member's_sign": {"agree": 4, "disagree": 0}, "on_each_pair's_order": {"agree": 0, "disagree": 0, "too_close_to_tell": 6}}, "RPBE against r²SCAN": {"on_each_member's_sign": {"agree": 4, "disagree": 0}, "on_each_pair's_order": {"agree": 0, "disagree": 0, "too_close_to_tell": 6}, "mean_difference": 0.0825, "mean_absolute_difference_as_percent_of_the_mean_size": 0.0, "mean_absolute_difference_in_changes_between_members_as_percent_of_their_mean_size": null}, "PBEsol against r²SCAN": {"on_each_member's_sign": {"agree": 4, "disagree": 0}, "on_each_pair's_order": {"agree": 0, "disagree": 0, "too_close_to_tell": 6}, "mean_difference": 0.135, "mean_absolute_difference_as_percent_of_the_mean_size": 0.1, "mean_absolute_difference_in_changes_between_members_as_percent_of_their_mean_size": null}}}, {"quantity": "C 1s binding energy from the Fermi level, in eV", "methods_and_checks": ["Plane-wave PAW DFT in VASP 6.6.1, as the difference of total energies with and without a core hole, corrected on a surface for the hole's periodic images. Each functional takes the same structure, which r²SCAN+rVV10 in our DFT code relaxed, mostly from a learned potential's proposal. Each element's binding energies are tied to one measured line, so the functionals' agreement on their size shows little, and it's their changes between members that test them. The runs have a frozen core, and on our test molecules r²SCAN's 2p shifts of Al, Si, P and S were on average 6 to 7% larger than all-electron PySCF's, by up to 0.6 eV, and some metals' were off by as large a share or more. A small shift whose initial- and final-state parts nearly cancel can be off by a larger one. A member with unlike atoms of an element gives the sort that its note names. Unless the quantity names an element, that atom can be of another element from one member to the next, as the one that binds comes first. Outside metals each face has its own zero, its vacuum level, so a change of binding energy between faces includes that of their potentials, and spectra wouldn't show it as it stands. Members can differ in their site and coverage, and their own records have the known errors."], "members": [{"member": "SiMe3Cl", "note": "1s of C in C3H9Si, bonded to 3 H and Si; its sort is unchecked against measurements", "r²SCAN": 282.88, "RPBE": 282.97, "PBEsol": 282.91}, {"member": "SiMe2Cl2", "note": "1s of C in C2H6ClSi, bonded to 3 H and Si; its sort is unchecked against measurements", "r²SCAN": 283.41, "RPBE": 283.49, "PBEsol": 283.44}, {"member": "SiMeCl3", "note": "1s of C in CH3Cl2Si, bonded to 3 H and Si; its sort is unchecked against measurements", "r²SCAN": 283.56, "RPBE": 283.64, "PBEsol": 283.59}], "agreement": {"margin": 0.1, "all methods": {"on_each_member's_sign": {"agree": 3, "disagree": 0}, "on_each_pair's_order": {"agree": 3, "disagree": 0}}, "RPBE against r²SCAN": {"on_each_member's_sign": {"agree": 3, "disagree": 0}, "on_each_pair's_order": {"agree": 3, "disagree": 0}, "mean_difference": 0.0833, "mean_absolute_difference_as_percent_of_the_mean_size": 0.0, "mean_absolute_difference_in_changes_between_members_as_percent_of_their_mean_size": 1.5}, "PBEsol against r²SCAN": {"on_each_member's_sign": {"agree": 3, "disagree": 0}, "on_each_pair's_order": {"agree": 3, "disagree": 0}, "mean_difference": 0.03, "mean_absolute_difference_as_percent_of_the_mean_size": 0.0, "mean_absolute_difference_in_changes_between_members_as_percent_of_their_mean_size": 0.0}}}, {"quantity": "shift from the substrate's own line, of a surface atom that the species has changed, in eV", "methods_and_checks": ["Plane-wave PAW DFT in VASP 6.6.1, as the difference of total energies with and without a core hole, corrected on a surface for the hole's periodic images. Each functional takes the same structure, which r²SCAN+rVV10 in our DFT code relaxed, mostly from a learned potential's proposal. Each element's binding energies are tied to one measured line, so the functionals' agreement on their size shows little, and it's their changes between members that test them. The runs have a frozen core, and on our test molecules r²SCAN's 2p shifts of Al, Si, P and S were on average 6 to 7% larger than all-electron PySCF's, by up to 0.6 eV, and some metals' were off by as large a share or more. A small shift whose initial- and final-state parts nearly cancel can be off by a larger one. A member with unlike atoms of an element gives the sort that its note names. Unless the quantity names an element, that atom can be of another element from one member to the next, as the one that binds comes first. Outside metals each face has its own zero, its vacuum level, so a change of binding energy between faces includes that of their potentials, and spectra wouldn't show it as it stands. Members can differ in their site and coverage, and their own records have the known errors."], "members": [{"member": "SiMe3Cl", "note": "4f7/2 of surface Ir bonded to 9 Ir, and to Si of the species; its sort is unchecked against measurements", "r²SCAN": -0.44, "RPBE": -0.43, "PBEsol": -0.44}, {"member": "SiMe2Cl2", "note": "4f7/2 of surface Ir bonded to 9 Ir, and to Si of the species; its sort is unchecked against measurements", "r²SCAN": -0.33, "RPBE": -0.33, "PBEsol": -0.34}, {"member": "SiMeCl3", "note": "4f7/2 of surface Ir bonded to 9 Ir, and to Si of the species; its sort is unchecked against measurements", "r²SCAN": -0.28, "RPBE": -0.28, "PBEsol": -0.3}, {"member": "SiCl4", "note": "4f7/2 of surface Ir bonded to 9 Ir, and to Si of the species; its sort is unchecked against measurements", "r²SCAN": -0.23, "RPBE": -0.24, "PBEsol": -0.26}], "agreement": {"margin": 0.1, "all methods": {"on_each_member's_sign": {"agree": 4, "disagree": 0}, "on_each_pair's_order": {"agree": 2, "disagree": 0, "too_close_to_tell": 4}}, "RPBE against r²SCAN": {"on_each_member's_sign": {"agree": 4, "disagree": 0}, "on_each_pair's_order": {"agree": 2, "disagree": 0, "too_close_to_tell": 4}, "mean_difference": 0.0, "mean_absolute_difference_as_percent_of_the_mean_size": 1.6, "mean_absolute_difference_in_changes_between_members_as_percent_of_their_mean_size": 8.8}, "PBEsol against r²SCAN": {"on_each_member's_sign": {"agree": 4, "disagree": 0}, "on_each_pair's_order": {"agree": 2, "disagree": 0, "too_close_to_tell": 4}, "mean_difference": -0.015, "mean_absolute_difference_as_percent_of_the_mean_size": 4.7, "mean_absolute_difference_in_changes_between_members_as_percent_of_their_mean_size": 14.7}}}]}